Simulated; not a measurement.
{"formula": "AgZn4Ga3", "space_group": "C2/m", "property": "orbital make-up of the electronic states", "method": {"name": "r²SCAN, with Löwdin's projections of the states", "program": "our DFT code", "known_error": "In our tests on 61 crystals, our DFT code and VASP agreed within 0.05 eV on a centre and 1 point on a share nine times in ten, but another choice of orbitals often changes a share by 10 to 60% of itself, and typically moves a centre by 0.1 eV, or by 0.3 for an early metal's d and 0.7 for a metal's p."}, "notes": ["Our DFT code projects the states on free atoms' orbitals, made orthogonal by Löwdin's method, and our own script averages over energy, so counts and shares are approximate.", "A shell's centre is the mean energy of the middle 80% of its filled states, over all its element's atoms, and its marks are the means around their 10% and 90% points. Its count includes its share of the bonds, so a formally empty shell has one too.", "In our tests against measurement (in arXiv:1505.05245 and arXiv:2007.11150), r²SCAN put the d states of Zn and Cd 1.6 to 3.2 eV too high.", "Energies are from the Fermi level, and states are counted down to −12 eV, or −17 for Zn 3d, Ga 4s and Ga 4p. A shell may have gaps between its marks, so its centre is a mean and needn't be a level. Weight in a distant band can pull a mark far out, and the centre too.", "Densities of states are of both spins, and are converged to about 5%, except beside narrow peaks and in dips. Those at the Fermi level are averaged over about 0.1 eV, so beside a steep edge they take in its tail.", "The rest of the states lies in shells that aren't named, such as most elements' outer s, or in no orbital, as between the atoms. Most metals' empty p shells aren't projected on, so their neighbours' counts and shares take in part of that weight."], "values": {"filled_shells": {"Ag 4d": {"electrons_per_atom": 9.7, "centre_eV": -5.54, "lower_mark_eV": -6.6, "upper_mark_eV": -4.2}, "Zn 3d": {"electrons_per_atom": 10.0, "centre_eV": -7.86, "lower_mark_eV": -8.4, "upper_mark_eV": -7.4}, "Ga 4s": {"electrons_per_atom": 1.4, "centre_eV": -6.39, "lower_mark_eV": -9.9, "upper_mark_eV": -1.6}, "Ga 4p": {"electrons_per_atom": 2.7, "centre_eV": -3.96, "lower_mark_eV": -8.5, "upper_mark_eV": -0.8}}, "states_at_the_fermi_level_per_eV_per_atom": 0.26, "mean_states_per_eV_per_atom_in_ranges_from_the_fermi_level": {"−1.5 to 0 eV": 0.29, "−0.3 to 0 eV": 0.27, "0 to 0.3 eV": 0.26, "0 to 1.5 eV": 0.29}, "shares_at_the_fermi_level_percent": {"Ga 4p": 47, "Ga 4s": 13, "Ag 4d": 3, "Zn 3d": 2, "the rest": 36}, "states_at_the_fermi_level_per_eV_per_atom_of_its_element": {"Ag 4d": 0.063, "Zn 3d": 0.009, "Ga 4s": 0.09, "Ga 4p": 0.33}}, "structure": {"cell": {"a": 16.045, "b": 3.937, "c": 4.08, "beta": 92.87}, "sites": [["Ag", "2a", 0, 0, 0], ["Zn", "4i", 0.1284, 0, 0.6255], ["Zn", "4i", 0.2538, 0, 0.273], ["Ga", "2d", 0, 0.5, 0.5], ["Ga", "4i", 0.3702, 0, 0.8743]], "relaxed_in": "r²SCAN", "starting_structure": "a calculated one from the Alexandria database"}, "ground_state": {"method": "r²SCAN", "program": "our DFT code", "energy_above_hull_meV_per_atom": 98, "magnetic_order": "none"}, "notes_on_the_results": {"notes": ["Within 1.5 eV of the Fermi level the density of states, per eV and atom and averaged over about 0.1 eV, is highest (0.33) at the upper end of that range. Within 1.5 eV of the Fermi level it is lowest (0.26) at +0.15 eV."]}, "run_times": {"this_property": ["Our DFT code, r²SCAN single point with density of states (8 atoms, 9×9×9 k-mesh, 4,624-point k-mesh for the density of states): 31 s on 16 vCPUs (AMD EPYC)."]}}